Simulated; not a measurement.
{"formula": "Cu2Mg7O9", "space_group": "P-1", "property": "orbital make-up of the electronic states", "method": {"name": "r²SCAN, with Löwdin's projections of the states", "program": "our DFT code", "known_error": "In our tests on 61 crystals, our DFT code and VASP agreed within 0.05 eV on a centre and 1 point on a share nine times in ten, but another choice of orbitals often changes a share by 10 to 60% of itself, and typically moves a centre by 0.1 eV, or by 0.3 for an early metal's d and 0.7 for a metal's p."}, "notes": ["Our DFT code projects the states on free atoms' orbitals, made orthogonal by Löwdin's method, and our own script averages over energy, so counts and shares are approximate.", "A shell's centre is the mean energy of the middle 80% of its filled states, over all its element's atoms, and its marks are the means around their 10% and 90% points. Its count includes its share of the bonds, so a formally empty shell has one too.", "What a shell has below the lowest energy that is counted, as in the 2s bands of N, O and F, is left out, so its count can be short.", "Energies are from the valence-band top, and states are counted down to −12 eV. A shell may have gaps between its marks, so its centre is a mean and needn't be a level. Weight in a distant band can pull a mark far out, and the centre too.", "The shares of the highest filled and the lowest empty state are means over any states that are degenerate with them. Those within 0.3 eV can differ, since a flatter band nearby can outweigh that state.", "The rest of the states lies in shells that aren't named, such as most elements' outer s, or in no orbital, as between the atoms. Most metals' empty p shells aren't projected on, so their neighbours' counts and shares take in part of that weight.", "The remaining notes are on the crystal's structure and ground state.", "r²SCAN can choose the wrong magnetic order, or give one to a crystal that really has none."], "caution": "The crystal's structure or ground state is in some doubt; see the notes after the results.", "values": {"filled_shells": {"Cu 3d": {"electrons_per_atom": 9.3, "centre_eV": -2.34, "lower_mark_eV": -4.9, "upper_mark_eV": -0.7}, "O 2p": {"electrons_per_atom": 5.4, "centre_eV": -3.4, "lower_mark_eV": -5.5, "upper_mark_eV": -1.5}}, "shares_within_0.3_eV_of_the_valence_band_top_percent": {"Cu 3d": 57, "O 2p": 39, "the rest": 4}, "shares_within_0.3_eV_of_the_conduction_band_bottom_percent": {"Cu 3d": 61, "O 2p": 34, "the rest": 5}, "shares_of_the_highest_filled_state_percent": {"Cu 3d": 59, "O 2p": 38, "the rest": 4}, "shares_of_the_lowest_empty_state_percent": {"Cu 3d": 62, "O 2p": 32, "the rest": 6}}, "structure": {"cell": {"a": 3.015, "b": 7.309, "c": 7.769, "alpha": 90.78, "beta": 98.83, "gamma": 93.35}, "sites": [["Cu", "2i", 0.1089, 0.6661, 0.2222], ["Mg", "1a", 0, 0, 0], ["Mg", "2i", 0.2341, 0.3334, 0.4474], ["Mg", "2i", 0.337, 0.0022, 0.6701], ["Mg", "2i", 0.4321, 0.6674, 0.8875], ["O", "1c", 0, 0.5, 0], ["O", "2i", 0.122, 0.1654, 0.2243], ["O", "2i", 0.2166, 0.8338, 0.442], ["O", "2i", 0.2824, 0.5081, 0.6632], ["O", "2i", 0.4987, 0.838, 0.1052]], "relaxed_in": "r²SCAN", "starting_structure": "a calculated one from the Alexandria database"}, "ground_state": {"method": "r²SCAN", "program": "our DFT code", "energy_above_hull_meV_per_atom": 47, "magnetic_order": "antiferromagnetic"}, "notes_on_the_results": {"notes": ["The remaining notes are on the crystal's structure and ground state.", "The crystal's relaxation began in space group C2/m with 18 atoms in the primitive cell, and didn't keep that symmetry.", "Against the structure on which the magnetic orders were first compared, the lowest one's relaxation strains the crystal by up to 4.7% and shifts atoms by up to 0.16 Å.", "Without a U, the gap in r²SCAN of a compound with moments on an open d shell can be several times too narrow."]}, "run_times": {"this_property": ["Our DFT code, r²SCAN single point with density of states (36 atoms, 80 k-points, 640-point k-mesh for the density of states, spin-polarised): 9.2 min on 16 vCPUs (AMD EPYC)."]}}